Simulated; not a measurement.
{"formula": "MgGaF5", "space_group": "C222_1", "property": "doping limits", "method": {"name": "r²SCAN supercells of the charged native defects, at one k-point, corrected for their size, and set against HSE06's band edges", "program": "VASP 6.6.1, with our DFT code for the band edges and the permittivity, and pydefect 0.10.1 for the correction", "known_error": "Where two crystals' limits differed by 0.75 eV or more, the one with the lower value had reached the higher measured carrier density in 26 of 26 p-type pairs, mostly against three oxides, and 36 of 47 n-type ones, and in wide gaps the limits can be too hopeful by 0.7 eV or more."}, "notes": ["The limits are from vacancies of Mg, Ga and F; interstitial Mg, Ga and F; the antisites F on Mg, F on Ga, Mg on F, Ga on F, Ga on Mg and Mg on Ga. Net charges are in brackets, with any spin. With its electrons paired, each is taken at its usual charges, or, if it has none, at growing charges of both signs, up to one that is too great for it, and beyond 4 only as far as its ions' full charges lead. Unpaired electrons are tried where one of those states has a level for them. A listed state needn't be the defect's stable one anywhere in the gap, and at a high charge may include carriers that the host traps beside it. The supercell has 84 atoms, and its images lie 10.0 Å apart. There, at one mean-value k-point, away from Γ, VASP relaxed 115 defect structures with PBEsol, and then, with r²SCAN, each defect's best at each charge that it held. A relaxation stops, often at its first step in the second functional, once it is predicted to gain under 4 meV more in the first or 8 meV in the second, and that gain is counted. One that runs out of steps may have up to 50 meV left. The size correction (after Kumagai and Oba) uses a static permittivity of 5.5 to 6.5 by axis.", "A limit is the Fermi level at which the first of these native defects costs nothing, and says nothing of whether a dopant dissolves or is shallow. The growth may be as rich in F as the element is at 0 K, and isn't limited by the hot gas.", "The remaining notes are on the crystal's structure and ground state.", "The gap of a halide in r²SCAN is typically 25 to 35% too narrow, by our tests."], "caution": "Some of these results are doubtful; see the notes after them.", "values": {"host_band_gap_eV": 8.34, "p_type_limit_above_valence_band_eV": 1.16, "n_type_limit_below_conduction_band_eV": 1.61, "growth_for_these_limits": "the best for each doping", "are_only_lower_bounds": true}, "structure": {"cell": {"a": 4.744, "b": 14.141, "c": 4.575}, "sites": [["Mg", "4b", 0, 0.1887, 0.25], ["Ga", "4b", 0, 0.4083, 0.25], ["F", "4a", 0.6626, 0, 0], ["F", "8c", 0.1716, 0.3026, 0.0338], ["F", "8c", 0.1953, 0.1018, 0.9973]], "relaxed_in": "r²SCAN", "starting_structure": "a calculated one, made by putting other elements into a structure from the Materials Project or the Crystallography Open Database and relaxing it with the learned potential PET-OMat"}, "ground_state": {"method": "r²SCAN", "program": "our DFT code", "energy_above_hull_meV_per_atom": 17, "magnetic_order": "none"}, "notes_on_the_results": {"notes": ["Aligned by the mean electrostatic potential, HSE06's valence-band top lies 1.14 eV below r²SCAN's, and its conduction-band bottom 0.41 eV above r²SCAN's, whose gap is 6.79 eV with the supercell's settings. The chemical potentials are bounded by the crystal's competing phases, calculated in our DFT code with r²SCAN at 0 K. Any lower form of its own formula is ignored. These energies put the crystal 17 meV per atom above its competing phases of other formulas, which is within the functional's error, so it is taken as level with them, which narrows the chemical potentials' range or fixes them.", "p-type limit: 1.16 eV, counted from the valence-band top into the gap. With the Fermi level there, Ga on Mg (+) costs nothing. This is with chemical potentials, counted from the elements at 0 K, of −11.51 eV for Mg, −11.61 eV for Ga and 0.00 eV for F, in equilibrium with F₂, solid GaF₃ from the Materials Project and solid MgF₂ from the Materials Project.", "In that growth, with the Fermi level at the valence-band top, the formation energies, in the order in which the donors would pin it, are −1.16 eV for Ga on Mg (+), −1.93 eV for interstitial Mg (2+), −1.07 eV for interstitial Ga (3+), −0.32 eV for the F vacancy (+), −0.24 eV for Mg on F (3+), −0.03 eV for interstitial F (+), 1.40 eV for Ga on F (4+), 4.49 eV for Ga on F (3+, spin 1/2), 1.58 eV for F on Mg (+, spin 1), 4.29 eV for Mg on F (2+, spin 1/2), 4.33 eV for interstitial Ga (2+, spin 1/2), 7.03 eV for Ga on F (2+), 5.58 eV for interstitial Mg (+, spin 1/2), 8.42 eV for Mg on F (+), 9.17 eV for interstitial Ga (+) and 12.46 eV for Ga on F (+, spin 1/2). Ga on Mg (+) has 6 F at 1.86 to 1.96 Å, where Mg had 6 F at 1.93 to 2.06 Å.", "n-type limit: 1.61 eV, counted from the conduction-band bottom into the gap. With the Fermi level there, Mg on Ga (−) costs nothing. This is with chemical potentials, counted from the elements at 0 K, of −3.77 eV for Mg, 0.00 eV for Ga and −3.87 eV for F, in equilibrium with elemental Ga, solid GaF₃ from the Materials Project and solid MgF₂ from the Materials Project.", "In that growth, with the Fermi level at the conduction-band bottom, the formation energies, in the order in which the acceptors would pin it, are −1.61 eV for Mg on Ga (−), −1.14 eV for the F vacancy (−), −1.60 eV for the Mg vacancy (2−), −0.19 eV for F on Ga (4−), 0.54 eV for the Ga vacancy (3−), 0.54 eV for F on Mg (3−), 0.44 eV for interstitial F (−), 0.52 eV for Ga on Mg (−), 2.77 eV for Ga on F (3−, spin 1/2), 3.76 eV for Ga on F (4−), 3.12 eV for F on Ga (3−, spin 1/2), 2.49 eV for Ga on F (2−), 3.91 eV for Mg on F (3−), 3.57 eV for Mg on F (2−, spin 1/2), 3.60 eV for F on Mg (2−, spin 1/2), 2.65 eV for Ga on F (−, spin 1/2), 3.30 eV for Mg on F (−), 3.86 eV for the Mg vacancy (−, spin 1/2), 8.16 eV for F on Ga (2−) and 7.87 eV for F on Mg (−). Where a defect costs more at a greater charge, by these energies it never takes that charge with the Fermi level in the gap. For the Ga vacancy (2−), F on Ga (−) and a lower form of Mg on F (3−) there is only a rough estimate from PBEsol, by which each would pin the Fermi level later. Mg on Ga (−) has 6 F at 1.89 to 2.05 Å, where Ga had 6 F at 1.84 to 1.97 Å.", "HSE06 often falls short in a gap this wide. DD-RSH-CAM, a hybrid whose exact exchange follows the crystal's screening in r²SCAN, puts the band edges 12.8 eV apart, by our DFT code and without spin–orbit coupling. With its edges in place of HSE06's, the same defects would give a p-type limit of 4.45 eV and an n-type limit of 2.84 eV. That can't be trusted across so large a difference, but the limits from HSE06 are probably too hopeful.", "F on Mg (3+), F on Mg (2+), F on Ga (2+), F on Ga (4+), F on Ga (+) and F on Ga (3+) are left out, since each doesn't hold that charge here, and takes electrons from the valence band or from distant atoms. Whether a defect holds a charge was tested only in PBEsol or r²SCAN, so a state that is left out might be held with the Fermi level between r²SCAN's band edge and HSE06's. A hole or an electron in a wide orbital that is made of a band's own states is taken to move with that band's edge from r²SCAN to HSE06. The formation energies above include that change, which is 0.41 eV for interstitial Mg (+, spin 1/2).", "A self-trapped hole in the perfect crystal, which isn't counted here, costs nothing with the Fermi level 1.87 eV above the valence-band top, so by this method it pins the Fermi level there first."]}, "run_times": {"this_property": ["Our DFT code, r²SCAN single point (14 atoms, 75 k-points): 11 s on 4 vCPUs (Intel Xeon).", "Our DFT code, HSE06 single point (14 atoms, 36 k-points): 16 s on 16 vCPUs (AMD EPYC).", "Our DFT code, r²SCAN single point with band energies (14 atoms, 144 k-points, bands at 4 k-points): 12 s on 4 vCPUs (AMD EPYC).", "Our DFT code, r²SCAN DFPT Γ-point phonons, permittivity and Born charges with their ground state (14 atoms, 75 k-points, further k-points of its own for the field's response): 27 s on 16 vCPUs (AMD EPYC).", "pydefect, finite-size charge corrections, 153 runs: 2 to 4 s each on 4 vCPUs, summing to 6.1 min.", "Our DFT code, r²SCAN DFPT permittivity and Born charges with their ground state (14 atoms, 75 k-points, further k-points of its own for the field's response): 9 s on 16 vCPUs (AMD EPYC).", "Our DFT code, RPA@r²SCAN dielectric matrix at one q-point with its ground state (14 atoms, 6 k-points, 640 empty bands, 150 eV screening cutoff): 28 s on 16 vCPUs (Intel Xeon).", "Our DFT code, DD-RSH-CAM single point (14 atoms, 36 k-points): 58 s on 16 vCPUs (Intel Xeon).", "Its runs, timed or not, include those on the perfect crystal, and any on an element, but not those behind its hull of competing phases."]}}